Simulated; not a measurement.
{"formula": "Zr2Fe3Ga4", "space_group": "Fmmm", "property": "Bader charges", "method": {"name": "r²SCAN, with Bader's analysis of the density", "program": "our DFT code", "known_error": "In our tests on over 100 crystals, our DFT code's and VASP's mean charges of an element differed by 0.01 e in the median, and by about 0.3 e at most, in perchlorates, where our DFT code's match a calculation with all the electrons."}, "notes": ["Sites are numbered by element in the order of the structure's list, and are given only where an element's atoms differ by 0.05 e or more.", "A Bader charge is not an oxidation state: in a salt it's usually smaller, and in an alloy it also counts how the atoms share the space.", "Our own script averages the atoms' charges, and gives any maximum of the density on a bond between two like atoms of a non-metal or metalloid to those atoms.", "Electrons between the atoms, as in an electride, count as an atom's unless the density has a maximum there.", "The remaining notes are on the crystal's structure and ground state.", "r²SCAN puts the magnetic metals Cr, Fe and Co too low in energy beside many of their compounds, so one that has been made can seem unstable, most of all where that element is among its competing phases.", "r²SCAN can give a metal moments that are too large, or that the real one lacks, and can choose the wrong order."], "values": {"mean_charges_e": {"Zr": 1.4, "Fe": -0.38, "Ga": -0.42}, "charges_of_unlike_sites_e": {"Fe1": -0.34, "Fe2": -0.4}, "mean_basin_volumes_Å3": {"Zr": 14.8, "Fe": 13.8, "Ga": 16.6}}, "structure": {"cell": {"a": 5.058, "b": 8.726, "c": 12.464}, "sites": [["Zr", "8i", 0, 0, 0.3736], ["Fe", "4a", 0, 0, 0], ["Fe", "8e", 0.25, 0.25, 0], ["Ga", "16m", 0, 0.1649, 0.1683]], "relaxed_in": "r²SCAN", "starting_structure": "a calculated one from the Alexandria database"}, "ground_state": {"method": "r²SCAN", "program": "our DFT code", "energy_above_hull_meV_per_atom": 64, "magnetic_order": "ferromagnetic"}, "run_times": {"this_property": ["Our DFT code, r²SCAN single point with Bader charges (9 atoms, 672 k-points, spin-polarised): 29 s on 16 vCPUs (AMD EPYC)."]}}